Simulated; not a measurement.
{"formula": "Pt5TlP", "space_group": "P4/mmm", "property": "band gap", "method": {"name": "HSE06, without phonons or spin–orbit coupling, but for the values that name the coupling", "program": "dft", "known_error": "In our tests HSE06 closed several narrow gaps, of up to 0.3 eV, and an optical one of 0.75 eV. A zero can also be false where the real crystal has a lower symmetry."}, "structure": {"cell": {"a": 3.971, "c": 7.153}, "sites": [["Pt", "1a", 0, 0, 0], ["Pt", "4i", 0, 0.5, 0.3032], ["Tl", "1c", 0.5, 0.5, 0], ["P", "1b", 0, 0, 0.5]], "relaxed_in": "r²SCAN", "starting_structure": "a calculated one from the Materials Project"}, "values": {"band_gap_eV": 0.0, "band_gap_with_spin_orbit_eV": 0.0}, "ground_state": {"method": "r²SCAN", "program": "dft", "energy_above_hull_meV_per_atom": 0, "band_gap_eV": 0.0, "band_gap_with_spin_orbit_eV": 0.0, "magnetic_order": "none"}, "notes_on_the_results": {"notes": ["When HSE06 is made self-consistent with spin–orbit coupling, there is still no gap."]}, "run_times": {"this_property": ["HSE06 single point with band energies (7 atoms, 128 k-points, bands at 5 k-points): 57 s on 16 vCPUs (AMD EPYC).", "r²SCAN+SOC single point with band energies (7 atoms, 216 k-points, with a search for the band edges over many further k-points): 8 s on 16 vCPUs (AMD EPYC).", "HSE06+SOC single point with band energies (7 atoms, 128 k-points, bands at 4 k-points): 4.6 min on 16 vCPUs (AMD EPYC).", "Together these used 91 vCPU-minutes."]}}